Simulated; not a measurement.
{"formula": "SrBi2O4", "space_group": "C2/m", "property": "point defect", "of": {"defect": "Pb on Bi's site", "site": ["Bi", "4i", 0.4248, 0, 0.7258]}, "method": {"name": "r²SCAN+rVV10 supercell at one k-point, searched from several starting structures in PBEsol, corrected for its size, and set against HSE06's band edges, with the energies of the states that are stable or nearly so from a larger supercell of 140 atoms", "program": "VASP 6.6.1, with our DFT code for the band edges and the permittivity, and pydefect 0.10.1 for the correction", "known_error": "Twenty-four acceptors' levels were 0.26 eV from measured ones on average, and mostly too deep, and localised holes were up to 0.8 eV too deep; formation energies were 0.5 eV off for Schottky and Frenkel pairs, nearly all in halides, and a like calculation of neutral oxygen vacancies was 0.8 eV off; those tests had no larger supercell, with which 21 acceptors' error fell from 0.22 to 0.16 eV."}, "notes": ["Spin–orbit coupling is left out, and could move a level in the 6p shell of Pb by half an eV or more, though hardly one in its 6s shell.", "The remaining notes are on the crystal's structure and ground state.", "Without spin–orbit coupling, a wide gap in r²SCAN+rVV10 of an oxide of Bi is typically within about 10% of the measured edge of absorption.", "With spin–orbit coupling a gap in r²SCAN+rVV10 is usually too narrow, so it needn't be nearer the real one than the gap without."], "values": {"host_band_gap_eV": 3.73, "stable_charges": [1, 0, -1], "transition_levels": [{"charges": "+1/0", "above_valence_band_eV": 1.19, "below_conduction_band_eV": 2.54}, {"charges": "0/-1", "above_valence_band_eV": 1.21, "below_conduction_band_eV": 2.52, "kind": "hole localised at the defect"}], "formation_energy_with_fermi_level_at_valence_band_top_eV": {"+1": -0.19, "0": 1.0, "-1": 2.21}, "formation_energy_with_fermi_level_in_mid_gap_eV": 0.35, "growth_for_these_energies": {"favours_the_defect": "most", "chemical_potentials_from_elements_at_0_K_eV": {"Pb": -1.44, "Bi": -1.83}, "in_equilibrium_with": ["solid PbO from the Materials Project", "solid SrPbO₃ from the Materials Project"]}, "unpaired_electrons": {"+1": 0, "0": 1, "-1": 0}, "capture_of_a_carrier": {"charge_before": 0, "captures": "electron", "zero_phonon_line_eV": 2.52, "relaxation_energy_eV": 0.72, "mean_phonon_energy_meV": 41, "huang_rhys_factor": 17.5, "classical_barrier_to_nonradiative_capture_eV": 1.13, "emission_peak_if_radiative_eV": 1.8, "emission_width_at_300_K_eV": 0.5}}, "structure": {"cell": {"a": 19.22, "b": 4.328, "c": 5.991, "beta": 93.55}, "sites": [["Sr", "4i", 0.2349, 0, 0.2605], ["Bi", "4i", 0.101, 0, 0.8121], ["Bi", "4i", 0.4248, 0, 0.7258], ["O", "4i", 0.0914, 0, 0.1713], ["O", "4i", 0.2056, 0, 0.8501], ["O", "4i", 0.3267, 0, 0.5764], ["O", "4i", 0.4057, 0, 0.0739]], "relaxed_in": "r²SCAN+rVV10", "starting_structure": "a calculated one from the Materials Project"}, "ground_state": {"method": "r²SCAN+rVV10", "program": "our DFT code", "energy_above_hull_meV_per_atom": 0, "magnetic_order": "none"}, "notes_on_the_results": {"notes": ["Charges from +1 to −1 were calculated, in a supercell of 56 atoms whose images lie 10.5 Å apart. There, at one mean-value k-point, away from Γ, VASP relaxed 24 defect structures with PBEsol, and then, with r²SCAN+rVV10, the best at each charge that the defect held. A relaxation stops, often at its first step in the second functional, once it is predicted to gain under 4 meV more in the first or 8 meV in the second, and that gain is counted. One that runs out of steps may have up to 50 meV left. The size correction (after Kumagai and Oba) uses a static permittivity of 9 to 26 by axis. Each of two sites of Bi had its own search through the charges. The numbers here are for the site Bi2, on which the defect costs least in r²SCAN+rVV10, to within 0.05 eV, at a charge of 0.", "Aligned by the mean electrostatic potential, HSE06's valence-band top lies 0.52 eV below r²SCAN+rVV10's, and its conduction-band bottom 0.18 eV above r²SCAN+rVV10's, whose gap is 3.03 eV with the supercell's settings. These values leave out spin–orbit coupling, which narrows the ground state's gap by 0.17 eV. Unless it is said below, a deep level stays put while those edges move, so its depth changes by that edge's shift.", "With r²SCAN+rVV10, VASP also relaxed the states that are stable or nearly so in a larger supercell, of 140 atoms whose images lie 14.5 Å apart, and corrected them likewise. That changed their energies by +0.06 eV at +1, +0.01 eV at 0, +0.02 eV at 0 with the hole trapped and −0.01 eV at −1. The results include those changes, while the structures, the relaxation that follows a capture and any other state's energy are the first cell's. Counting from the valence-band top, the first cell alone gave (+1/0) at 1.23 eV; (0/−1) at 1.24 eV.", "At the level (0/−1) the hole is localised on and around one O (one with 1 Pb and 3 Sr neighbours). Its energy is taken from the orbital that it empties, in the distorted cell with that orbital filled, since r²SCAN would spread it out, and moves with the valence-band top from r²SCAN to HSE06.", "At a charge of −1, it has 4 O at 2.14 to 2.38 Å, where Bi had 4 O at 2.04 to 2.28 Å. At a charge of +1, it has 5 O at 2.06 to 2.28 Å, where Bi had 4 O at 2.04 to 2.28 Å, and lies 0.4 Å off the site, and 2 O atoms have moved 0.9 Å off their sites. At a charge of 0 the defect has the localised hole. 36% of its orbital is on one O, with 25% on one Pb and 13% in all on two more O nearby. The first O's bond to Pb, of 2.14 Å, shortens by 0.03 Å, and its 3 bonds to Sr, of 2.44 to 2.61 Å, lengthen by 0.07 Å. Farther out, one O at 5.70 Å moves most, by 0.36 Å inwards.", "At a charge of 0 the defect can capture an electron from the conduction-band bottom, which frees 2.52 eV. The atoms then move, by 4.2 amu^½ Å in mass-weighted distance, and give 0.72 eV to phonons, so the emission peaks at 1.80 eV. Of that relaxation, 0.28 eV is the correction for the cell's size, mostly for the ions' polarisation beyond it. The motion and its forces are only those within the cell. By the forces that set off that motion, the phonons' mean energy is 41 meV, and so the Huang–Rhys factor is 18. That makes the band 0.40 eV wide at half its height in the cold, and 0.50 eV at 300 K. The two states' parabolas cross 1.1 eV up, which is the classical barrier to capture without light. Any error in HSE06's gap passes into these energies. Stiff modes rule the phonons' mean energy, so the Huang–Rhys factor is a lower bound. In our tests in GaN, this method's emission peaks were 0.15 to 0.9 eV too low.", "The levels on the other site are only for information, and are from r²SCAN+rVV10's energies in the first supercell, counted from HSE06's valence-band top. On Bi1 it costs 0.01 eV more in mid-gap, and has (+1/0) unsettled at 0.53 eV; (0/−1) at 1.14 eV.", "By this method a hole also traps itself in the perfect crystal, by 0.41 eV, so no more than the rest of its depth binds it to the defect.", "O₂ is taken as no richer than at 1000 K and 1 bar, and all else is at 0 K. With the Fermi level less than 0.19 eV above the valence-band top, or less than 1.52 eV below the conduction-band bottom, its energy is below zero, so it would form until it had pushed the Fermi level back.", "The charge 0 is stable by only 0.01 eV, which is within this method's error, so it may not be stable at all. Only the nearest neighbours are listed, so longer bonds may be left out. An element's sites are numbered in the order in which the structure lists them. In such a compound of Bi, HSE06's gap may be too wide as well as too narrow, and the levels' depths err with it. The edges' error also passes into the formation energies of charged states, and of those with a shallow or localised carrier."]}, "run_times": {"this_property": ["Our DFT code, r²SCAN single point, 2 runs (14 atoms): 7 s (36 k-points) and 18 s (160 k-points) on 4 vCPUs (AMD EPYC).", "Our DFT code, r²SCAN single point with band energies (14 atoms, 36 k-points, bands at 94 k-points): 7 s on 16 vCPUs (AMD EPYC).", "Our DFT code, r²SCAN single point with band energies, 3 runs (14 atoms): from 8 s (100 k-points, bands at 4 k-points) to 13 s (36 k-points, bands at 32 k-points) on 4 vCPUs (AMD EPYC), summing to 32 s.", "Our DFT code, HSE06 single point with band energies (14 atoms, 25 k-points, bands at 9 k-points): 52 s on 16 vCPUs (AMD EPYC).", "Our DFT code, r²SCAN DFPT Γ-point phonons, permittivity and Born charges with their ground state (14 atoms, 36 k-points, further k-points of its own for the field's response): 56 s on 4 vCPUs (AMD EPYC 9R45).", "pydefect, finite-size charge corrections, 40 runs: 2 to 4 s each on 4 vCPUs, summing to 93 s.", "Its runs, timed or not, include those on the perfect crystal, and any on an element, but not those behind its hull of competing phases."]}}